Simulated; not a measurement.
{"formula": "Li2Zn(CO3)2", "space_group": "R-3", "property": "refractive index and optical absorption", "method": {"name": "r²SCAN by independent particles, moved to HSE06's gap, without excitons, local fields, phonons or spin–orbit coupling", "program": "dft", "known_error": "In our tests on 54 crystals with direct gaps over 1.2 eV, it missed the refractive index measured below the gap by 3% on average, while Abbe numbers were about a quarter too high, and absorption near the edge was often only half the measured."}, "notes": ["Local fields, which are strong in a molecule or a molecular ion, would lower the index most along its bonds, and can halve the birefringence, though they hardly changed a carbonate's.", "The remaining notes are on the crystal's structure and ground state.", "The gap in r²SCAN is typically 20 to 30% too narrow, by our tests."], "structure": {"cell": {"a": 4.686, "c": 15.776}, "sites": [["Li", "6c", 0, 0, 0.2007], ["Zn", "3a", 0, 0, 0], ["C", "6c", 0, 0, 0.4131], ["O", "18f", 0.0192, 0.2838, 0.5856]], "relaxed_in": "r²SCAN", "starting_structure": "a calculated one, made by putting other elements into a structure from the Materials Project or the Crystallography Open Database and relaxing it with the learned potential PET-OMat"}, "values": {"refractive_index_at_long_wavelengths": 1.67, "electronic_permittivity": 2.79, "refractive_index_at_589_nm": 1.69, "refractive_index_at_589_nm_by_polarisation": {"across c": 1.75, "along c": 1.56}, "birefringence_at_long_wavelengths": 0.181, "birefringence_at_589_nm": 0.19, "abbe_number": 63, "onset_of_direct_absorption_at_1_per_μm_eV": 6.67, "onset_above_band_gap_eV": 0.92, "onset_of_direct_absorption_at_10_per_μm_eV": 7.06, "direct_absorption_at_589_nm_per_μm": 0, "efficiency_of_an_ideal_solar_cell_0.5_μm_thick_by_direct_absorption_percent": 0.0}, "ground_state": {"method": "r²SCAN", "program": "dft", "energy_above_hull_meV_per_atom": 19, "magnetic_order": "none"}, "notes_on_the_results": {"notes": ["Every transition is moved up by 1.38 eV, which makes the least direct gap 6.60 eV, as in HSE06. The band gap in HSE06 is 5.75 eV, and without phonons nothing is absorbed between the two.", "The transition across r²SCAN's least direct gap, at Γ, is forbidden or nearly so: its Kane energy 2|p|²/m is under 0.01 eV. The first transition at that point whose mean Kane energy is 1 eV or more lies 0.44 eV higher.", "Some polarisation reaches 1 per μm at 6.65 eV, and at 6.79 eV all of them do, a spread of 0.14 eV. By axis, it is first reached at 6.65 eV across c and 6.79 eV along c.", "Up to 14 eV, the mean ε₂, smoothed by 0.1 eV, has peaks of 3.7 at 9.3 eV and 1.8 at 11.7 eV.", "The onsets share the error of HSE06's gap. In our tests on crystals other than halides to which it gave 4 to 6 eV, HSE06 missed 14 measured band gaps by 0.4 eV on average, nearly always too narrow, and 28 edges of absorption by as much, either way."]}, "run_times": {"this_property": ["HSE06 single point (11 atoms, 4×4×4 k-mesh): 11 s on 16 vCPUs (Intel Xeon).", "r²SCAN single point with independent-particle optics (11 atoms, 196 k-points, 57 bands, k·p interpolation between the k-points): 35 s on 4 vCPUs (Intel Xeon).", "r²SCAN single point with independent-particle optics (11 atoms, 196 k-points, 1 k-point for the optics, 19 empty bands): 11 s on 4 vCPUs (Intel Xeon).", "Together these used 6.0 vCPU-minutes."]}}